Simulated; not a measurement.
{"film": "amorphous Ga–Zn oxide (Ga:Zn = 1:5)", "defect": "one H in an oxygen vacancy", "method": "Plane-wave PAW DFT in VASP 6.6.1, with the potentials In_d, Ga_d_GW, Zn, O and H, at 450 eV, in a periodic amorphous cell of about 72 metal atoms, made self-consistent at the one k-point (¼, ¼, ¼). Each run begins with a rough one in PBEsol, which in a charged cell gives a BRMIX warning, as it starts from neutral atoms. Every run is a single point at a structure that r²SCAN relaxed in our DFT code, in a cell that a learned potential had quenched. A defect's structure is a minimum from a search about one site. It needn't be the lowest there, nor its charge the stable one. The cell has one defect for about 100 O, and a uniform background cancels any charge. Its O are matched to the perfect film's by the least movement, which also names any vacant site, and a distance from the defect is from the nearest of that site and its H. r²SCAN and LAK are meta-GGAs, and HSE06 is a screened hybrid. A shift is a core electron's binding energy, as XPS sees it, less its element's mean in the perfect cell. An initial-state shift has no hole, and is that of the depth of r²SCAN's 1s level, for the metals too. A shift with the hole comes from the cost in total energy of taking an electron from one atom's O 1s, In 3d, Ga 2p or Zn 2p shell and out of the cell, while the valence electrons relax, without spin, and the atoms and the other core electrons are held. That cost less the 1s level's depth is set against its mean over eight O, or two atoms of that metal, drawn at random from the perfect cell, and the difference is added to the initial-state shift. A defect's cell is aligned with the perfect one on the levels of the half of the atoms that lie furthest from the defect. The atoms described are any hydroxyl's O, the nearest metal to any H on metal and, where electrons are trapped, the nearby metal or pair of metals whose spheres gain most s electrons in r²SCAN. Beside an H, those must also match the metals that hold the electrons in our DFT code. If that leaves no O or no metal, the most changed one is added, which is that within 4 Å whose 1s level the defect moves most, up or down. In, Ga and Zn count as bonded to O within 2.65, 2.35 and 2.5 Å, and to H within 2.45, 2.2 and 2.25, and H to O within 1.3.", "film's_making": "The film is modelled by 7 cubic, periodic and stoichiometric cells of 150 atoms, with no surface and no hydrogen of their own. A learned potential cooled each from a melt, at 30 K/ps from 1,900 to 700 K, at no pressure. Most compositions were cooled more slowly, but those like this one then tend to crystallise. 1 more of this film's cells was dropped for beginning to crystallise. r²SCAN relaxed the cells to zero pressure, though a cube keeps a shear stress of about 1 GPa, and aged them: it put a vacancy (neutral, and +2) or a proton at each O, or a hydride beside each metal atom, relaxed, undid that and relaxed again, and kept any form that was over 0.04 eV lower with no O–O or metal–metal bond. A wider search can still find lower ones. A sputtered or ALD film isn't made so, and its structure may differ.", "known_errors": "An initial-state shift can have the wrong sign beside a defect: in our first 450 or so defects, r²SCAN's hole added 0.4 to 1.0 eV at a hydroxyl, and took 0.3 to 1.0 eV from a metal with trapped electrons, 0.2 ± 0.1 from a hydride's metal and 0.1 ± 0.2 from an O beside a vacancy. Beside a charged defect that was alone, with no free carriers, the shifts would be roughly 0.2 eV higher for each positive charge and lower for each negative one, which can be 100% of them, and that isn't added. The few drawn atoms leave the zero of the shifts with a hole unsure by about 0.04 eV, or 8% of a shift of 0.5 eV. In five defects' cells, a cutoff of 600 eV or four k-points moved r²SCAN's shifts by at most 0.01 eV, or 2% of their mean size. Between gases, such shifts were within about 5% of those of PySCF with all electrons, though each metal had only two or three gases. No larger cell was tried, and no second code has repeated a film.", "lab_check": "Against hydroxyls' measured O 1s shifts in eight crystalline hydroxides and oxyhydroxides, r²SCAN's were 14% (0.16 eV) off on average, mostly too small, which passes our bar of 25%. LAK's and HSE06's were 12% off. In amorphous InGaZnO₄, ZnGa₂O₄ and ZnAl₂O₄, seven separations of O 1s from a metal's line, less the same in that metal's own oxide, were 92% (0.23 eV) off in r²SCAN, which misses that bar, though the sources themselves scatter by 0.1 to 0.3 eV. The shifts of metal–metal bonds in GaSe and InSe had the right sign and were 33% too small, but are too few for a test. No shift at a vacancy or a hydride was checked.", "series": "XPS shifts: single H atoms in oxygen vacancies in amorphous Ga–Zn oxide (Ga:Zn = 1:5)", "cell": {"name": "cell 2, site 142, from a later search", "atoms_with_no_defect": "Ga12 Zn60 O78", "side_Å": 12.43, "film's_density_g/cm³": 5.27}, "charge": "−1", "hydrogen_is": "H on metal", "metals_about_the_vacant_site_in_the_perfect_film": "Zn4", "atoms_within_4_Å_of_the_defect_or_described_below,_by_their_numbers_in_this_cell,_xyz_in_Å": "the vacant site: -1.03 -0.97 -1.32; H 149: 0.00 0.00 0.00; Zn 55: -1.14 -2.27 -2.33; Zn 29: -1.09 0.26 -2.43; Zn 36: 0.62 -1.56 -0.04; Zn 21: -2.62 -0.68 -0.73; Zn 38: 1.45 0.88 0.34; O 78: 2.33 -0.81 0.57; O 143: 0.60 -2.98 -1.52; O 95: -1.17 2.12 1.31; O 125: -2.51 -1.31 1.16; Zn 60: -2.33 0.62 1.72; O 134: -0.99 2.14 -1.81; O 87: -2.52 -3.55 -1.86; O 114: 0.44 0.26 -3.68; O 138: 2.14 2.09 -1.07; O 121: -4.20 -1.25 -1.83; O 142: 1.75 1.96 1.89; O 102: 0.18 -3.13 1.06; Zn 70: -2.27 2.46 -0.28; O 112: -2.40 0.33 -4.14; O 104: -1.15 -2.67 -4.37; O 110: -3.57 1.03 0.13; Ga 5: 0.30 3.06 1.84; Zn 47: 0.62 3.29 -1.33; Zn 19: -1.41 -2.74 1.92; Zn 57: 2.01 1.20 -2.91; Zn 40: 0.35 -1.44 -4.78; Zn 30: -4.08 0.42 -3.15; Ga 7: -4.07 -3.01 -2.61; Ga 1: 0.57 -4.39 -0.21", "about_this_form": ["A wider search in r²SCAN has since found a lower form at this site and charge.", "Its H is bonded as at charge +1, and metals nearby trap the two further electrons. Except in Ga-rich films with no In, such forms nearly always lie over their site's form at +1 in HSE06, even with the Fermi level at the conduction edge."], "atoms": [{"line": "O 1s of atom 78", "is": "the most changed O within 4 Å", "neighbours_(and_how_many_O_each_metal_has)": "Zn at 1.92 Å (3 O), Zn at 1.92 Å (5 O), Zn at 1.95 Å (4 O), Zn at 1.96 Å (3 O)", "from_the_defect_Å": 2.53, "in_the_perfect_film": "Zn at 1.84 Å (3 O), Zn at 1.90 Å (4 O), Zn at 2.06 Å (4 O), Zn at 2.08 Å (5 O)", "moved_from_there_Å": 0.37, "initial-state_shift_in_r²SCAN_eV": -0.44, "of_which_the_change_from_the_perfect_film_eV": -0.84, "shift_with_the_hole_eV": {"r²SCAN": -0.38, "LAK": -0.43, "HSE06": -0.44}}, {"line": "Zn 2p of atom 36", "is": "the nearest metal to an H on metal", "neighbours": "O at 1.96, 1.96 and 2.05 Å; H at 1.68 Å; nearest metal Zn at 2.61 Å", "from_the_defect_Å": 1.68, "in_the_perfect_film": "O at 1.90, 1.95, 1.98 and 2.08 Å; nearest metal Zn at 2.81 Å", "moved_from_there_Å": 0.3, "initial-state_shift_in_r²SCAN_eV": 0.68, "of_which_the_change_from_the_perfect_film_eV": 0.51, "shift_with_the_hole_eV": {"r²SCAN": 0.35, "LAK": 0.34, "HSE06": 0.29}}, {"line": "Zn 2p of atom 29", "is": "a metal with a share of the trapped electrons", "neighbours": "O at 1.97, 1.98 and 2.16 Å; nearest metal Zn at 2.48 Å", "from_the_defect_Å": 1.66, "in_the_perfect_film": "O at 1.91, 1.93, 1.95 and 2.05 Å; nearest metal Zn at 2.67 Å", "moved_from_there_Å": 0.31, "s_electrons_gained_in_r²SCAN": 0.08, "initial-state_shift_in_r²SCAN_eV": 0.77, "of_which_the_change_from_the_perfect_film_eV": 0.95, "shift_with_the_hole_eV": {"r²SCAN": -0.05, "LAK": -0.08, "HSE06": -0.15}}, {"line": "Zn 2p of atom 21", "is": "a metal with a share of the trapped electrons", "neighbours": "O at 1.99, 2.01 and 2.13 Å; nearest metal Zn at 2.48 Å", "from_the_defect_Å": 1.72, "in_the_perfect_film": "O at 1.95, 1.95, 1.96 and 2.06 Å; nearest metal Zn at 2.73 Å", "moved_from_there_Å": 0.29, "s_electrons_gained_in_r²SCAN": 0.06, "initial-state_shift_in_r²SCAN_eV": 0.88, "of_which_the_change_from_the_perfect_film_eV": 0.62, "shift_with_the_hole_eV": {"r²SCAN": 0.22, "LAK": 0.22, "HSE06": 0.15}}], "other_atoms_within_4_Å": {"columns": "the atom (and its neighbours), its distance from the defect in Å, its initial-state shift in r²SCAN, and the change in that from the perfect film, in eV", "rows": ["Zn 55 (3 O, was 4 O) 1.65 0.78 0.67", "Zn 38 (3 O and 1 H, was 3 O) 1.73 0.18 -0.47", "O 143 (GaZn3) 2.59 0.42 0.26", "O 95 (GaZn2) 2.75 -0.48 -0.28", "O 125 (Zn4) 2.91 0.27 0.10", "Zn 60 (4 O) 2.96 -0.09 0.00", "O 134 (Zn4) 2.97 -0.12 -0.08", "O 87 (GaZn2) 3.02 -0.11 0.01", "O 114 (Zn4) 3.04 -0.15 0.03", "O 138 (GaZn3) 3.18 0.43 -0.22", "O 121 (Ga2Zn2) 3.23 0.46 -0.26", "O 142 (GaZn2) 3.24 -0.34 -0.17", "O 102 (GaZn2) 3.31 -0.04 0.14", "Zn 70 (4 O) 3.36 -0.14 -0.11", "O 112 (Zn4) 3.40 -0.20 -0.20", "O 104 (GaZn3) 3.49 0.32 -0.15", "O 110 (Zn4) 3.54 0.01 -0.15", "Ga 5 (4 O) 3.58 -0.12 -0.10", "Zn 47 (4 O) 3.60 0.33 0.01", "Zn 19 (4 O) 3.63 0.08 0.12", "Zn 57 (4 O) 3.73 -0.12 -0.11", "Zn 40 (4 O) 3.75 0.07 -0.03", "Zn 30 (4 O) 3.81 0.28 -0.01", "Ga 7 (4 O) 3.88 0.11 -0.02", "Ga 1 (4 O) 3.93 0.31 0.21"]}, "initial-state_shifts_in_r²SCAN_of_the_cell's_77_O": {"mean_change_from_the_perfect_film_of_the_14_within_4_Å_eV": -0.13, "greatest_eV": {"here": 0.62, "at_the_same_sites_in_the_perfect_film": 0.72}, "number_over_+0.8_eV": {"here": 0, "at_the_same_sites_in_the_perfect_film": 0}}, "rough_addition_to_the_shifts_beside_the_defect_if_it_were_alone,_with_no_background_or_free_carriers,_as_a_point_charge_in_the_film's_calculated_static_permittivity_eV": -0.24, "mean_seconds_for_one_hole_on_16_vCPUs,_with_the_last_two_starting_from_r²SCAN's_orbitals": {"the start in PBEsol": 217, "r²SCAN": 256, "LAK": 302, "HSE06": 1994}, "run_times": ["r²SCAN ground state, with core levels and field gradients, in VASP, 2 runs (150 atoms): 432 to 541 s each on 16 vCPUs (AMD EPYC).", "single points with a core hole in r²SCAN, then LAK, then HSE06, in VASP, 4 runs (150 atoms): 2,443 to 3,659 s each on 16 vCPUs (AMD EPYC, Intel Xeon).", "LAK ground state, with core levels and field gradients, in VASP (150 atoms): 1,039 s on 16 vCPUs (AMD EPYC).", "HSE06 ground state, with core levels and field gradients, in VASP (150 atoms): 3,101 s on 16 vCPUs (AMD EPYC)."]}